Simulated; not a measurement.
{"formula": "BiInSe3", "space_group": "Cmc2_1", "property": "phonon spectrum", "method": {"name": "harmonic phonons by finite displacements in r²SCAN+rVV10", "program": "Our DFT code for the forces and phonopy 4.13 for the interpolation, with our own scripts for the force constants and sums", "known_error": "In our tests of r²SCAN, 11 of 136 crystals with a measured structure had an imaginary mode, and in 7 crystals whose lowest mode was at 20i to 73i cm⁻¹, VASP's lay within 9 cm⁻¹ of it."}, "notes": ["The force constants are from frozen waves at 6 distinct wavevectors, on a superlattice that is at least 7 Å across.", "The LO–TO splitting is from Born charges and ε∞ found by perturbation theory in our DFT code with r²SCAN.", "The zone's boundary is listed only where a wave doubles the cell.", "The dispersion's lines are in the reciprocal axes of the conventional cell, and run from Γ up to the wave that doubles the primitive cell. A point with * is interpolated, which is least sure for the lowest branches, and can make a real mode imaginary. At ζ = 0 the longitudinal modes have their shift for that direction. On a superlattice under 10 Å across, a low mode with * can be off by half or more, as one was in our test of HfVGe.", "A negative frequency is an imaginary one.", "Wavevectors q are in the reciprocal axes of the conventional cell. After ≡ comes the shortest equivalent one.", "The vibrations are calculated without spin–orbit coupling, which can shift them with such heavy atoms.", "The remaining notes are on the crystal's structure and ground state.", "Without spin–orbit coupling, the gap in r²SCAN+rVV10 of a compound of Pb, Bi or Po can be far wider than the real one, as it is in PbTe and Bi₂Te₃.", "With spin–orbit coupling a gap in r²SCAN+rVV10 is usually too narrow, so it needn't be nearer the real one than the gap without."], "caution": "Some of these results are doubtful; see the notes after them.", "structure": {"cell": {"a": 3.973, "b": 20.005, "c": 7.055}, "sites": [["Bi", "4a", 0, 0.1527, 0], ["In", "4a", 0, 0.3497, 0.0138], ["Se", "4a", 0, 0.0824, 0.3436], ["Se", "4a", 0, 0.2397, 0.6437], ["Se", "4a", 0, 0.4256, 0.3335]], "relaxed_in": "r²SCAN+rVV10", "starting_structure": "a calculated one from the Alexandria database"}, "values": {"has_imaginary_modes": true, "most_imaginary_frequency_cm-1": -10, "most_imaginary_at": "q = (1, 0, 0) ≡ (0, 1, 0)", "highest_frequency_cm-1": 203, "optical_frequencies_at_gamma_cm-1": [16, 24, 37, 49, 62, 62, 69, 83, 85, 88, 100, 102, 127, 131, 140, 142, 144, 150, 155, 158, 159, 162, 162, 176, 190, 193, 203], "frequencies_at_zone_boundary_cm-1": {"q = (1, 0, 0) ≡ (0, 1, 0)": [-10, 18, 19, 27, 28, 32, 51, 59, 61, 65, 79, 85, 89, 97, 102, 127, 130, 142, 144, 145, 150, 157, 157, 161, 162, 163, 181, 190, 203, 203], "q = (0, 0, 1/2)": [16, 16, 37, 37, 51, 51, 52, 52, 65, 65, 80, 80, 94, 94, 121, 121, 128, 128, 140, 140, 158, 158, 161, 161, 174, 174, 182, 182, 197, 197], "q = (1, 0, 1/2) ≡ (0, 1, 1/2)": [30, 30, 40, 40, 49, 49, 50, 50, 62, 62, 80, 80, 91, 91, 120, 120, 129, 129, 143, 143, 157, 157, 160, 160, 173, 173, 187, 187, 193, 193], "q = (1/2, 1/2, 1/2)": [39, 39, 49, 49, 56, 56, 65, 65, 79, 79, 94, 94, 109, 109, 119, 119, 134, 134, 144, 144, 155, 155, 170, 170, 175, 175, 177, 177, 188, 188], "q = (1/2, 1/2, 0)": [47, 47, 47, 51, 61, 63, 68, 69, 79, 81, 90, 90, 106, 107, 127, 127, 135, 136, 151, 151, 154, 155, 163, 165, 168, 168, 176, 180, 184, 184]}, "dispersion_cm-1": {"(ζ, 0, 0)": {"ζ = 0": [0, 0, 0, 16, 24, 37, 49, 61, 62, 69, 83, 85, 100, 102, 106, 127, 131, 142, 144, 150, 153, 155, 158, 161, 162, 176, 190, 193, 196, 203], "ζ = 1/2*": [46, 47, 47, 51, 61, 63, 68, 70, 79, 81, 90, 90, 107, 107, 127, 127, 135, 136, 151, 151, 154, 155, 163, 165, 167, 169, 176, 180, 184, 184], "ζ = 1": [-10, 18, 19, 27, 28, 32, 51, 59, 61, 65, 79, 85, 89, 97, 102, 127, 130, 142, 144, 145, 150, 157, 157, 161, 162, 163, 181, 190, 203, 203]}, "(0, ζ, 0)": {"ζ = 0": [0, 0, 0, 16, 24, 37, 49, 61, 62, 69, 83, 85, 88, 100, 102, 128, 131, 140, 142, 144, 150, 158, 159, 161, 161, 162, 176, 192, 203, 203], "ζ = 1/2*": [-8, 12, 17, 18, 26, 35, 50, 60, 61, 67, 81, 87, 87, 98, 102, 127, 131, 141, 143, 144, 150, 157, 158, 161, 161, 163, 178, 191, 203, 203], "ζ = 1": [-10, 18, 19, 27, 28, 32, 51, 59, 61, 65, 79, 85, 89, 97, 102, 127, 130, 142, 144, 145, 150, 157, 157, 161, 162, 163, 181, 190, 203, 203]}, "(0, 0, ζ)": {"ζ = 0": [0, 0, 0, 16, 26, 37, 49, 61, 62, 70, 83, 85, 88, 100, 115, 127, 140, 142, 144, 144, 155, 158, 159, 161, 162, 174, 190, 193, 193, 203], "ζ = 1/8*": [-6, 11, 16, 23, 27, 39, 49, 61, 62, 68, 84, 85, 89, 99, 116, 126, 140, 141, 141, 142, 156, 158, 159, 162, 163, 175, 190, 192, 193, 202], "ζ = 1/4*": [4, 20, 21, 34, 37, 42, 47, 59, 63, 66, 83, 84, 90, 98, 119, 124, 133, 137, 140, 141, 157, 158, 159, 163, 166, 176, 187, 189, 194, 199], "ζ = 1/2": [16, 16, 37, 37, 51, 51, 52, 52, 65, 65, 80, 80, 94, 94, 121, 121, 128, 128, 140, 140, 158, 158, 161, 161, 174, 174, 182, 182, 197, 197]}}, "density_of_states": {"bin_width_cm-1": 20, "percent_of_modes": [1, 8, 12, 13, 8, 6, 13, 14, 17, 9, 0], "percent_imaginary": "<0.1"}, "mean_frequency_cm-1": null, "zero_point_energy_meV_per_atom": null, "vibrational_entropy_J_per_K_mol_atoms": null, "isochoric_heat_capacity_J_per_K_mol_atoms": null}, "ground_state": {"method": "r²SCAN+rVV10", "program": "our DFT code", "energy_above_hull_meV_per_atom": 24, "magnetic_order": "none"}, "notes_on_the_results": {"notes": ["There are imaginary modes at 1 of the 6 wavevectors that were calculated. The lowest calculated mode is 10i cm⁻¹ at the zone-boundary point q = (1, 0, 0) ≡ (0, 1, 0). It has 43% of its kinetic energy on Se, 37% on Bi and 20% on In, and moves the atoms mostly along c. So the crystal would probably distort at 0 K, unless zero-point motion prevents it. Heat can make such a structure stable, which harmonic phonons can't show.", "The optical frequencies at Γ are without the shift of the longitudinal modes, which takes none above the highest.", "The sums over the modes don't count as values, since they need every mode to be real. With every imaginary mode taken as a real one of the same size, the sums over the zone give a mean frequency of 114 cm⁻¹, a zero-point energy of 21.2 meV per atom, and at 298 K an entropy of 43.9 and a heat capacity of 24.2 J/(K·mol of atoms).", "The remaining notes are on the crystal's structure and ground state.", "Another structure of this formula, one built by analogy in space group P2_1/m, lies 22 meV per atom below the crystal."]}, "run_times": {"this_property": ["Our DFT code, r²SCAN+rVV10 single point, 81 runs: from 12 s (10 atoms, 128 k-points) to 43 s (20 atoms, 64 k-points) on 16 vCPUs (AMD EPYC), summing to 38 min.", "Our DFT code, r²SCAN DFPT permittivity and Born charges with their ground state (10 atoms, 60 k-points, 270-point k-mesh for the density and further k-points of its own for the field's response): 86 s on 16 vCPUs (AMD EPYC).", "phonopy, phonon spectrum and thermal properties from given force constants (10 atoms): 3 s on 4 vCPUs (AMD EPYC).", "phonopy, phonon density of states from given force constants (10 atoms): 2 s on 4 vCPUs (AMD EPYC).", "phonopy, phonon dispersion from given force constants (10 atoms): 2 s on 4 vCPUs (AMD EPYC).", "Together these used 11 vCPU-hours."]}}